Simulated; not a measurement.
{"material": "HfOs on AlP(001)", "family": "metallic compounds on III–V and II–VI semiconductors", "design": {"semiconductor": "AlP", "face": "(001)", "contact": "HfOs"}, "name": "HfOs on AlP(001)", "semiconductor": "AlP", "semiconductor_face": "(001)", "contact": "HfOs", "contact_structure": "relaxed from COD 1523505", "contact_space_group": "Pm-3m", "spin": "none, so any magnetic order is left out", "terminating_element": null, "segregated_element": null, "method": "Periodic cells of alternating semiconductor and contact, each with two interfaces and its own orientation of the contact, which takes the strain. The learned potential PET-MAD chose each cell's endings and arrangement. Our DFT code then relaxed all but the semiconductor's middle in r²SCAN (PAW, 480 eV). A barrier joins r²SCAN's Fermi level to the bulk's HSE06 band edges through the electrostatic potential in that middle, with spin–orbit coupling in the valence edge. It and the interface energy are means of the cell's two interfaces. The interface energy is against the bulk semiconductor and the strained contact, whose strain energy is the learned potential's, at the chemical potentials given, and against the pure element for any added atoms. A relaxation has settled once its forces are under 0.12 eV/Å and the next step promises under 0.03 eV, or once they are under 0.35 eV/Å and two steps have gained under 0.03 eV.", "check_against_measurements": {"summary": "This method failed its comparison with measurements on such contacts. Against 47 published barriers of cleanly laid contacts on III–V crystals, nearly all pure metals and two on an antimony-covered face, it was 0.30 eV off (root mean square), and 0.19 eV too low on average. The difference between two contacts on one crystal was 0.22 eV off, which is worse than the 0.17 eV of predicting none, though the difference between two semiconductors under one metal did beat that. These compounds, the ordered alloys and interface energies are unchecked. So these values are this method's, and aren't known to be a real contact's.", "properties": {}}, "notes": ["every interface is clean and at 0 K; the search lets the outer 3 to 4 Å of each crystal mix, which for a reactive metal can take up most or all of the contact, as that may be only 11 Å thick", "the search is short and can miss the lowest arrangement, and the barriers have no image lowering or band bending", "the k-mesh is shifted to leave out the zone's centre, so states at a band's very edge aren't sampled; a negative barrier means that the Fermi level lies in the band, and its size is rough", "VASP supplied the band edges' small steps from the k-mesh to the true extrema, and the spin–orbit shift"], "caution": "Some of these results are doubtful; see the notes after them.", "electron_barrier_eV": 0.58, "hole_barrier_eV": 1.68, "hse06_band_gap_eV": 2.26, "interface_energy_J_per_m2": 1.38, "values_are": "means over the cells", "cells_without_a_result": 0, "barrier_standard_error_eV": 0.12, "barrier_standard_error_is": "from the difference between a cell's two interfaces", "chemical_potentials_against_the_elements_eV": {"Al": -0.75, "P": -0.75, "Hf": -0.77, "Os": -0.77}, "cells": [{"contact_face": "(111)", "contact_strains_percent": [1.2, -2.6], "area_angstrom2": 89.8, "formula": "Al48Hf35Os29P56", "electron_barrier_eV": 0.59, "hole_barrier_eV": 1.67, "interface_energy_J_per_m2": 1.3, "rough_electron_barriers_at_the_semiconductors_upper_and_lower_faces_from_the_field_in_its_middle_eV": [0.79, 0.4], "k_mesh": [4, 2, 1], "largest_force_eV_per_angstrom": 0.044, "relaxation_settled": true, "thickest_mixed_layer_angstrom": 1.2, "contact_atoms": 64, "contact_atoms_over_3.6_angstrom_from_the_semiconductors": 34, "structure_from_the_learned_potential": {"lattice_angstrom": [[-7.738, 0.0, 0.0], [-3.869, -11.608, 0.0], [-4.689, -4.482, 36.025]], "species": ["Os", "Os", "Os", "Os", "Os", "Hf", "Hf", "Hf", "Hf", "Hf", "Os", "Os", "Os", "Os", "Os", "Hf", "Hf", "Hf", "Hf", "P", "P", "P", "Hf", "P", "P", "P", "P", "Al", "Al", "Al", "Al", "Al", "Al", "P", "P", "P", "P", "P", "P", "Al", "Al", "Al", "Al", "Al", "Al", "P", "P", "P", "P", "P", "P", "Al", "Al", "Al", "Al", "Al", "Al", "P", "P", "P", "P", "P", "P", "Al", "Al", "Al", "Al", "Al", "Al", "P", "P", "P", "P", "P", "P", "Al", "Al", "Al", "Al", "Al", "Al", "P", "P", "P", "P", "P", "P", "Al", "Al", "Al", "Al", "Al", "Al", "P", "P", "P", "P", "P", "P", "Al", "Al", "Al", "Al", "Al", "Al", "P", "P", "P", "P", "P", "P", "Al", "Al", "Al", "Al", "Al", "Al", "P", "P", "P", "P", "P", "P", "Hf", "Hf", "Hf", "Hf", "Hf", "Os", "Os", "P", "Os", "Os", "Hf", "Hf", "Hf", "Hf", "Hf", "Os", "Os", "Os", "Os", "Os", "Hf", "Hf", "Hf", "Hf", "Hf", "Os", "Os", "Os", "Os", "Os", "Hf", "Hf", "Hf", "Hf", "Hf", "Os", "Os", "Os", "Os", "Os", "Hf", "Hf", "Hf", "Hf", "Hf"], "cartesian_positions_angstrom": [[-9.03, -7.73, -14.51], [-1.344, -3.094, -14.505], [-5.214, -0.762, -14.506], [-5.194, -5.4, -14.429], [-5.192, -10.062, -14.429], [-10.355, -10.107, -13.67], [-2.618, -5.354, -13.668], [-6.518, -3.12, -13.553], [-2.646, -0.735, -13.557], [-6.425, -7.728, -13.417], [-7.811, -0.898, -12.726], [-3.943, -2.956, -12.73], [-7.817, -5.505, -12.588], [-7.815, -9.948, -12.587], [-3.683, -7.729, -12.571], [-1.434, -3.134, -11.631], [-5.298, -0.712, -11.628], [-4.961, -5.215, -11.517], [-4.962, -10.243, -11.515], [-9.916, -6.174, -11.29], [-9.92, -9.286, -11.294], [-5.227, -7.727, -10.793], [-7.841, -7.738, -10.682], [-7.865, -1.065, -10.353], [-3.998, -2.783, -10.353], [-7.38, -4.876, -10.335], [-7.383, -10.577, -10.328], [-9.376, -9.811, -8.997], [-9.362, -5.668, -8.991], [-5.939, -1.981, -8.96], [-2.064, -1.89, -8.957], [-5.645, -5.798, -8.864], [-5.624, -9.685, -8.861], [-9.59, -7.739, -7.718], [-5.809, -0.032, -7.539], [-5.851, -7.74, -7.503], [-1.937, -3.837, -7.538], [-5.838, -3.856, -7.48], [-1.973, -0.015, -7.479], [-7.763, -7.738, -6.135], [-7.759, -3.864, -6.129], [-3.838, -7.737, -6.199], [-3.881, -3.856, -6.15], [-3.893, -0.005, -6.13], [-0.014, -0.014, -6.151], [-7.738, -5.804, -4.788], [-7.738, -1.935, -4.788], [-3.869, -5.804, -4.788], [-3.869, -1.935, -4.788], [-7.738, -9.673, -4.788], [-3.869, -9.673, -4.788], [-5.804, -9.673, -3.42], [-5.804, -5.804, -3.42], [-9.673, -9.673, -3.42], [-1.935, -5.804, -3.42], [-1.935, -1.935, -3.42], [-5.804, -1.935, -3.42], [-5.804, -7.738, -2.052], [-5.804, -3.869, -2.052], [-9.673, -7.738, -2.052], [-1.935, -3.869, -2.052], [-1.935, 0.0, -2.052], [-5.804, 0.0, -2.052], [-3.869, -11.608, -0.684], [-3.869, -7.738, -0.684], [-7.738, -11.608, -0.684], [-7.738, -7.738, -0.684], [-7.738, -3.869, -0.684], [-3.869, -3.869, -0.684], [-3.869, -9.673, 0.684], [-3.869, -5.804, 0.684], [-7.738, -9.673, 0.684], [-7.738, -5.804, 0.684], [-7.738, -1.935, 0.684], [-3.869, -1.935, 0.684], [-5.804, -1.935, 2.052], [-9.673, -9.673, 2.052], [-1.935, -1.935, 2.052], [-5.804, -9.673, 2.052], [-5.804, -5.804, 2.052], [-1.935, -5.804, 2.052], [-9.673, -11.608, 3.42], [-9.673, -7.738, 3.42], [-5.804, -11.608, 3.42], [-5.804, -7.738, 3.42], [-5.804, -3.869, 3.42], [-1.935, -3.869, 3.42], [-3.869, -3.869, 4.788], [-7.738, -11.608, 4.788], [-7.738, -3.869, 4.788], [-3.869, -11.608, 4.788], [-3.869, -7.738, 4.788], [-7.738, -7.738, 4.788], [-3.881, -1.943, 6.156], [-7.745, -9.671, 6.152], [-7.742, -1.939, 6.169], [-3.856, -9.674, 6.184], [-3.854, -5.799, 6.183], [-7.745, -5.799, 6.148], [-5.819, -9.669, 7.513], [-5.82, -5.781, 7.506], [-1.951, -1.989, 7.512], [-5.804, -1.907, 7.528], [-9.648, -9.666, 7.552], [-9.644, -5.812, 7.549], [-5.82, -7.709, 8.858], [-1.994, -0.048, 8.826], [-5.815, -3.838, 8.895], [-9.628, -7.734, 8.952], [-9.664, -11.598, 8.952], [-1.921, -3.896, 8.969], [-3.884, -7.727, 10.226], [-3.956, -11.541, 10.187], [-3.911, -3.986, 10.284], [-3.843, -0.073, 10.311], [-7.692, -7.731, 10.327], [-7.703, -3.809, 10.33], [-4.236, -9.633, 11.533], [-4.05, -5.909, 11.764], [-7.641, -9.73, 11.73], [-7.821, -1.73, 11.756], [-3.874, -2.107, 11.741], [-7.61, -5.758, 11.75], [-5.903, -7.724, 12.948], [-9.904, -10.164, 12.962], [-2.093, -0.53, 12.981], [-5.934, -3.041, 13.054], [-2.023, -4.932, 13.02], [-3.343, -2.86, 14.073], [-7.23, -0.7, 14.06], [-3.156, -8.089, 14.112], [-7.29, -9.882, 14.092], [-7.217, -5.297, 14.076], [-4.61, -5.348, 14.794], [-4.678, -0.638, 14.939], [-8.514, -2.894, 14.948], [-4.741, -9.982, 14.913], [-8.545, -7.536, 14.894], [-5.935, -2.998, 15.844], [-2.109, -0.598, 15.859], [-9.872, -9.918, 15.841], [-6.0, -7.593, 15.838], [-2.078, -5.176, 15.828], [-3.419, -7.565, 16.757], [-7.237, -5.25, 16.822], [-3.396, -2.932, 16.824], [-7.275, -0.619, 16.834], [-7.291, -9.9, 16.849], [-4.68, -5.272, 17.711], [-8.553, -2.926, 17.753], [-4.699, -0.609, 17.743], [-4.703, -9.89, 17.736], [-8.587, -7.563, 17.699], [-9.882, -9.896, 18.694], [-5.99, -7.579, 18.686], [-2.123, -5.246, 18.68], [-5.987, -2.921, 18.696], [-2.115, -0.606, 18.728], [-3.428, -7.586, 19.634], [-7.294, -5.24, 19.648], [-3.425, -2.933, 19.622], [-7.261, -0.603, 19.677], [-7.305, -9.887, 19.621], [-4.703, -0.603, 20.613], [-4.702, -9.926, 20.584], [-8.604, -7.545, 20.521], [-4.726, -5.276, 20.52], [-8.566, -2.89, 20.584]]}, "structure_relaxed_in_r2scan": {"lattice_angstrom": [[-7.738, 0.0, 0.0], [-3.869, -11.608, 0.0], [-4.689, -4.467, 36.076]], "species": ["Os", "Os", "Os", "Os", "Os", "Hf", "Hf", "Hf", "Hf", "Hf", "Os", "Os", "Os", "Os", "Os", "Hf", "Hf", "Hf", "Hf", "P", "P", "P", "Hf", "P", "P", "P", "P", "Al", "Al", "Al", "Al", "Al", "Al", "P", "P", "P", "P", "P", "P", "Al", "Al", "Al", "Al", "Al", "Al", "P", "P", "P", "P", "P", "P", "Al", "Al", "Al", "Al", "Al", "Al", "P", "P", "P", "P", "P", "P", "Al", "Al", "Al", "Al", "Al", "Al", "P", "P", "P", "P", "P", "P", "Al", "Al", "Al", "Al", "Al", "Al", "P", "P", "P", "P", "P", "P", "Al", "Al", "Al", "Al", "Al", "Al", "P", "P", "P", "P", "P", "P", "Al", "Al", "Al", "Al", "Al", "Al", "P", "P", "P", "P", "P", "P", "Al", "Al", "Al", "Al", "Al", "Al", "P", "P", "P", "P", "P", "P", "Hf", "Hf", "Hf", "Hf", "Hf", "Os", "Os", "P", "Os", "Os", "Hf", "Hf", "Hf", "Hf", "Hf", "Os", "Os", "Os", "Os", "Os", "Hf", "Hf", "Hf", "Hf", "Hf", "Os", "Os", "Os", "Os", "Os", "Hf", "Hf", "Hf", "Hf", "Hf", "Os", "Os", "Os", "Os", "Os", "Hf", "Hf", "Hf", "Hf", "Hf"], "cartesian_positions_angstrom": [[-9.012, -7.735, -14.544], [-1.335, -3.092, -14.53], [-5.205, -0.773, -14.53], [-5.189, -5.4, -14.472], [-5.188, -10.074, -14.47], [-10.356, -10.122, -13.685], [-2.615, -5.351, -13.686], [-6.511, -3.121, -13.564], [-2.641, -0.743, -13.563], [-6.407, -7.736, -13.476], [-7.798, -0.896, -12.732], [-3.93, -2.972, -12.733], [-7.792, -5.512, -12.618], [-7.794, -9.955, -12.618], [-3.649, -7.732, -12.583], [-1.362, -3.146, -11.635], [-5.239, -0.714, -11.634], [-4.967, -5.227, -11.53], [-4.971, -10.244, -11.53], [-9.93, -6.18, -11.3], [-9.93, -9.291, -11.299], [-5.262, -7.736, -10.832], [-7.89, -7.734, -10.78], [-7.82, -1.064, -10.374], [-3.95, -2.794, -10.378], [-7.415, -4.965, -10.3], [-7.415, -10.508, -10.3], [-9.462, -9.812, -9.017], [-9.465, -5.662, -9.016], [-5.876, -1.977, -8.952], [-2.007, -1.883, -8.954], [-5.612, -5.794, -8.842], [-5.615, -9.677, -8.841], [-9.602, -7.737, -7.732], [-5.801, -0.035, -7.538], [-5.827, -7.736, -7.488], [-1.933, -3.829, -7.54], [-5.835, -3.85, -7.478], [-1.964, -0.013, -7.476], [-7.766, -7.738, -6.159], [-7.759, -3.868, -6.133], [-3.824, -7.738, -6.202], [-3.874, -3.852, -6.152], [-3.889, -0.0, -6.132], [-0.004, -0.016, -6.151], [-7.738, -5.804, -4.788], [-7.738, -1.935, -4.788], [-3.869, -5.804, -4.788], [-3.869, -1.935, -4.788], [-7.738, -9.673, -4.788], [-3.869, -9.673, -4.788], [-5.804, -9.673, -3.42], [-5.804, -5.804, -3.42], [-9.673, -9.673, -3.42], [-1.935, -5.804, -3.42], [-1.935, -1.935, -3.42], [-5.804, -1.935, -3.42], [-5.804, -7.738, -2.052], [-5.804, -3.869, -2.052], [-9.673, -7.738, -2.052], [-1.935, -3.869, -2.052], [-1.935, 0.0, -2.052], [-5.804, 0.0, -2.052], [-3.869, -11.608, -0.684], [-3.869, -7.738, -0.684], [-7.738, -11.608, -0.684], [-7.738, -7.738, -0.684], [-7.738, -3.869, -0.684], [-3.869, -3.869, -0.684], [-3.869, -9.673, 0.684], [-3.869, -5.804, 0.684], [-7.738, -9.673, 0.684], [-7.738, -5.804, 0.684], [-7.738, -1.935, 0.684], [-3.869, -1.935, 0.684], [-5.804, -1.935, 2.052], [-9.673, -9.673, 2.052], [-1.935, -1.935, 2.052], [-5.804, -9.673, 2.052], [-5.804, -5.804, 2.052], [-1.935, -5.804, 2.052], [-9.673, -11.608, 3.42], [-9.673, -7.738, 3.42], [-5.804, -11.608, 3.42], [-5.804, -7.738, 3.42], [-5.804, -3.869, 3.42], [-1.935, -3.869, 3.42], [-3.869, -3.869, 4.788], [-7.738, -11.608, 4.788], [-7.738, -3.869, 4.788], [-3.869, -11.608, 4.788], [-3.869, -7.738, 4.788], [-7.738, -7.738, 4.788], [-3.874, -1.943, 6.141], [-7.74, -9.67, 6.143], [-7.742, -1.94, 6.159], [-3.854, -9.676, 6.178], [-3.854, -5.798, 6.176], [-7.739, -5.799, 6.137], [-5.818, -9.674, 7.52], [-5.821, -5.781, 7.514], [-1.951, -1.988, 7.518], [-5.796, -1.92, 7.52], [-9.642, -9.667, 7.553], [-9.637, -5.806, 7.547], [-5.817, -7.713, 8.855], [-2.0, -0.051, 8.831], [-5.817, -3.837, 8.892], [-9.616, -7.729, 8.939], [-9.644, -11.609, 8.921], [-1.913, -3.899, 8.958], [-3.867, -7.734, 10.222], [-3.927, -11.548, 10.159], [-3.904, -4.005, 10.284], [-3.855, -0.112, 10.336], [-7.69, -7.737, 10.334], [-7.704, -3.783, 10.355], [-4.233, -9.645, 11.483], [-4.072, -5.921, 11.76], [-7.651, -9.762, 11.759], [-7.814, -1.69, 11.759], [-3.829, -2.159, 11.757], [-7.578, -5.722, 11.765], [-5.9, -7.733, 12.896], [-9.94, -10.111, 12.981], [-2.098, -0.48, 12.963], [-5.94, -3.02, 13.055], [-2.028, -4.99, 13.041], [-3.36, -2.874, 14.078], [-7.242, -0.691, 14.065], [-3.193, -8.034, 14.137], [-7.302, -9.868, 14.108], [-7.233, -5.293, 14.092], [-4.638, -5.325, 14.802], [-4.694, -0.623, 14.921], [-8.538, -2.894, 14.929], [-4.753, -9.979, 14.929], [-8.552, -7.538, 14.903], [-5.96, -2.976, 15.877], [-2.123, -0.593, 15.886], [-9.887, -9.905, 15.888], [-5.981, -7.588, 15.848], [-2.104, -5.171, 15.869], [-3.422, -7.543, 16.813], [-7.247, -5.239, 16.836], [-3.405, -2.923, 16.833], [-7.278, -0.613, 16.847], [-7.291, -9.9, 16.864], [-4.689, -5.248, 17.749], [-8.56, -2.92, 17.788], [-4.702, -0.601, 17.78], [-4.709, -9.884, 17.778], [-8.578, -7.56, 17.745], [-9.879, -9.889, 18.721], [-5.994, -7.57, 18.701], [-2.121, -5.229, 18.706], [-5.992, -2.914, 18.718], [-2.117, -0.601, 18.744], [-3.428, -7.57, 19.655], [-7.296, -5.233, 19.672], [-3.423, -2.922, 19.656], [-7.262, -0.596, 19.699], [-7.299, -9.876, 19.657], [-4.7, -0.597, 20.645], [-4.703, -9.907, 20.607], [-8.593, -7.536, 20.56], [-4.72, -5.266, 20.557], [-8.566, -2.892, 20.611]]}}, {"contact_face": "(110)", "contact_strains_percent": [4.9, -4.1], "area_angstrom2": 74.9, "formula": "Al45Hf31Os28P50", "electron_barrier_eV": 0.42, "hole_barrier_eV": 1.84, "interface_energy_J_per_m2": 1.23, "rough_electron_barriers_at_the_semiconductors_upper_and_lower_faces_from_the_field_in_its_middle_eV": [0.33, 0.51], "k_mesh": [6, 2, 1], "largest_force_eV_per_angstrom": 0.112, "relaxation_settled": true, "thickest_mixed_layer_angstrom": 0.5, "contact_atoms": 59, "contact_atoms_over_3.6_angstrom_from_the_semiconductors": 38, "structure_from_the_learned_potential": {"lattice_angstrom": [[3.869, 3.869, 0.0], [-11.608, 7.738, 0.0], [3.989, -1.968, 39.516]], "species": ["Hf", "Hf", "Hf", "Hf", "Os", "Os", "Hf", "Os", "Os", "Os", "Os", "Hf", "Hf", "Os", "Hf", "Hf", "Hf", "Os", "P", "P", "P", "P", "P", "Al", "Al", "Al", "Al", "Al", "P", "P", "P", "P", "P", "Al", "Al", "Al", "Al", "Al", "P", "P", "P", "P", "P", "Al", "Al", "Al", "Al", "Al", "P", "P", "P", "P", "P", "Al", "Al", "Al", "Al", "Al", "P", "P", "P", "P", "P", "Al", "Al", "Al", "Al", "Al", "P", "P", "P", "P", "P", "Al", "Al", "Al", "Al", "Al", "P", "P", "P", "P", "P", "Al", "Al", "Al", "Al", "Al", "P", "P", "P", "P", "P", "Al", "Al", "Al", "Al", "Al", "P", "P", "P", "P", "P", "Al", "Al", "Al", "Al", "Hf", "P", "P", "Al", "P", "P", "P", "Hf", "Os", "Hf", "Os", "Hf", "Hf", "Hf", "Os", "Os", "Os", "Os", "Os", "Os", "Os", "Os", "Hf", "Hf", "Hf", "Hf", "Hf", "Os", "Os", "Os", "Os", "Os", "Hf", "Hf", "Hf", "Hf", "Hf", "Os", "Os", "Os", "Os", "Os", "Hf", "Hf", "Hf", "Hf", "Hf"], "cartesian_positions_angstrom": [[-7.834, 9.66, -16.822], [-2.386, 3.479, -16.781], [-5.582, 4.247, -16.777], [-4.704, 8.961, -16.78], [-9.769, 7.732, -16.821], [-3.57, 6.104, -16.841], [0.644, 2.642, -16.749], [-6.598, 7.012, -16.826], [-0.508, 5.464, -16.802], [2.532, 4.602, -16.781], [-6.238, 9.533, -14.599], [-4.95, 6.6, -14.601], [0.119, 0.383, -14.58], [-9.402, 9.779, -14.566], [-7.993, 7.283, -14.58], [0.938, 5.052, -14.554], [-2.038, 5.805, -14.552], [-4.011, 3.883, -14.473], [-6.446, 4.422, -13.825], [-1.617, 3.409, -13.527], [-9.717, 7.811, -12.805], [-6.04, 8.039, -12.794], [2.042, 3.574, -12.786], [-3.697, 3.849, -12.015], [-3.863, 7.834, -11.771], [-0.065, 3.79, -11.652], [-7.745, 11.587, -11.365], [-7.823, 7.771, -11.356], [-3.813, 5.774, -10.511], [-0.009, 5.856, -10.454], [-7.722, 5.749, -10.204], [-0.031, 1.971, -10.156], [-7.748, 9.681, -10.034], [-1.931, 5.822, -9.026], [-5.699, 5.773, -8.972], [-2.027, 1.96, -8.906], [-5.756, 9.633, -8.777], [1.887, 1.97, -8.757], [-1.908, 7.718, -7.592], [-1.963, 3.915, -7.583], [-5.759, 7.662, -7.516], [1.891, 3.931, -7.483], [-9.669, 7.731, -7.472], [-11.625, 7.743, -6.131], [-3.825, 7.733, -6.158], [-7.71, 7.73, -6.137], [-0.05, 3.877, -6.147], [-3.871, 3.872, -6.168], [0.0, 1.935, -4.788], [-7.738, 5.804, -4.788], [-7.738, 9.673, -4.788], [0.0, 5.804, -4.788], [-3.869, 5.804, -4.788], [-5.804, 9.673, -3.42], [-1.935, 5.804, -3.42], [-5.804, 5.804, -3.42], [-9.673, 9.673, -3.42], [-1.935, 1.935, -3.42], [-9.673, 7.738, -2.052], [-5.804, 3.869, -2.052], [-5.804, 7.738, -2.052], [1.935, 3.869, -2.052], [-1.935, 3.869, -2.052], [-3.869, 7.738, -0.684], [0.0, 3.869, -0.684], [-3.869, 3.869, -0.684], [-7.738, 7.738, -0.684], [0.0, 0.0, -0.684], [-7.738, 5.804, 0.684], [0.0, 5.804, 0.684], [-3.869, 5.804, 0.684], [-7.738, 9.673, 0.684], [0.0, 1.935, 0.684], [-1.935, 5.804, 2.052], [-9.673, 9.673, 2.052], [-1.935, 1.935, 2.052], [-5.804, 5.804, 2.052], [-5.804, 9.673, 2.052], [-5.804, 3.869, 3.42], [1.935, 3.869, 3.42], [-1.935, 3.869, 3.42], [-5.804, 7.738, 3.42], [-9.673, 7.738, 3.42], [0.0, 3.869, 4.788], [-7.738, 7.738, 4.788], [0.0, 0.0, 4.788], [-3.869, 3.869, 4.788], [-3.869, 7.738, 4.788], [-0.035, 5.812, 6.134], [-7.734, 9.646, 6.221], [0.052, 1.929, 6.174], [-3.904, 5.81, 6.139], [-7.732, 5.814, 6.185], [-1.94, 1.94, 7.418], [-1.983, 5.861, 7.468], [-5.795, 5.783, 7.544], [-5.78, 9.684, 7.577], [-9.663, 9.604, 7.635], [2.006, 3.915, 8.772], [-2.076, 3.906, 8.77], [-5.626, 7.729, 8.904], [-1.934, 7.718, 8.952], [-9.671, 7.634, 9.138], [-0.058, 4.105, 9.834], [-7.546, 7.679, 10.166], [-3.87, 3.902, 10.302], [-3.797, 7.711, 10.411], [2.546, 4.264, 11.312], [-8.238, 9.583, 11.47], [0.402, 5.757, 11.514], [-10.115, 7.024, 11.561], [0.127, 2.65, 11.619], [-7.459, 5.89, 11.779], [-4.003, 5.691, 11.832], [-10.058, 9.223, 13.447], [-5.793, 5.766, 13.519], [-6.961, 8.413, 13.5], [0.403, 4.271, 13.537], [-3.852, 7.708, 13.545], [-4.655, 3.106, 13.542], [-1.607, 2.443, 13.569], [-8.032, 11.103, 13.617], [-8.86, 6.448, 13.638], [-2.757, 5.049, 13.727], [0.017, 1.894, 15.785], [-8.495, 8.813, 15.805], [-5.399, 8.065, 15.831], [-2.298, 7.359, 15.85], [-3.082, 2.692, 15.84], [1.957, 3.821, 15.808], [-6.574, 10.77, 15.878], [-1.121, 4.629, 15.889], [-4.223, 5.403, 15.908], [-7.339, 6.144, 15.91], [-5.788, 5.776, 18.168], [-2.679, 4.995, 18.152], [-8.89, 6.533, 18.154], [-8.111, 11.174, 18.132], [0.416, 4.211, 18.135], [-3.851, 7.708, 18.157], [-0.745, 6.934, 18.149], [-6.955, 8.468, 18.147], [-10.044, 9.242, 18.127], [-1.514, 2.271, 18.135], [-2.278, 7.31, 20.425], [-3.06, 2.674, 20.424], [-5.419, 8.098, 20.437], [-8.506, 8.85, 20.438], [0.02, 1.884, 20.457], [-4.237, 5.394, 20.421], [-1.126, 4.606, 20.415], [-7.333, 6.147, 20.431], [-6.572, 10.787, 20.432], [1.956, 3.822, 20.415]]}, "structure_relaxed_in_r2scan": {"lattice_angstrom": [[3.869, 3.869, 0.0], [-11.608, 7.738, 0.0], [3.926, -1.954, 39.565]], "species": ["Hf", "Hf", "Hf", "Hf", "Os", "Os", "Hf", "Os", "Os", "Os", "Os", "Hf", "Hf", "Os", "Hf", "Hf", "Hf", "Os", "P", "P", "P", "P", "P", "Al", "Al", "Al", "Al", "Al", "P", "P", "P", "P", "P", "Al", "Al", "Al", "Al", "Al", "P", "P", "P", "P", "P", "Al", "Al", "Al", "Al", "Al", "P", "P", "P", "P", "P", "Al", "Al", "Al", "Al", "Al", "P", "P", "P", "P", "P", "Al", "Al", "Al", "Al", "Al", "P", "P", "P", "P", "P", "Al", "Al", "Al", "Al", "Al", "P", "P", "P", "P", "P", "Al", "Al", "Al", "Al", "Al", "P", "P", "P", "P", "P", "Al", "Al", "Al", "Al", "Al", "P", "P", "P", "P", "P", "Al", "Al", "Al", "Al", "Hf", "P", "P", "Al", "P", "P", "P", "Hf", "Os", "Hf", "Os", "Hf", "Hf", "Hf", "Os", "Os", "Os", "Os", "Os", "Os", "Os", "Os", "Hf", "Hf", "Hf", "Hf", "Hf", "Os", "Os", "Os", "Os", "Os", "Hf", "Hf", "Hf", "Hf", "Hf", "Os", "Os", "Os", "Os", "Os", "Hf", "Hf", "Hf", "Hf", "Hf"], "cartesian_positions_angstrom": [[-7.797, 9.642, -16.83], [-2.359, 3.47, -16.854], [-5.493, 4.229, -16.852], [-4.639, 8.904, -16.793], [-9.727, 7.713, -16.851], [-3.514, 6.153, -16.879], [0.658, 2.659, -16.766], [-6.558, 6.964, -16.842], [-0.46, 5.408, -16.867], [2.58, 4.6, -16.829], [-6.149, 9.498, -14.655], [-4.957, 6.501, -14.606], [0.162, 0.334, -14.626], [-9.425, 9.779, -14.617], [-7.984, 7.299, -14.618], [1.011, 5.094, -14.592], [-1.983, 5.793, -14.607], [-3.924, 3.86, -14.526], [-6.232, 4.307, -13.551], [-1.67, 3.431, -13.455], [-9.692, 7.819, -12.814], [-5.984, 7.994, -12.818], [2.048, 3.589, -12.817], [-3.819, 3.863, -12.024], [-3.841, 7.82, -11.699], [-0.083, 3.805, -11.686], [-7.745, 11.593, -11.396], [-7.784, 7.767, -11.384], [-3.853, 5.763, -10.473], [-0.048, 5.853, -10.459], [-7.739, 5.771, -10.18], [-0.043, 1.975, -10.181], [-7.749, 9.683, -10.057], [-1.953, 5.809, -9.029], [-5.722, 5.782, -8.956], [-2.048, 1.959, -8.944], [-5.773, 9.647, -8.783], [1.876, 1.968, -8.792], [-1.92, 7.714, -7.584], [-1.968, 3.902, -7.583], [-5.772, 7.678, -7.505], [1.886, 3.929, -7.502], [-9.68, 7.743, -7.471], [-11.637, 7.744, -6.146], [-3.832, 7.734, -6.166], [-7.72, 7.733, -6.147], [-0.052, 3.875, -6.164], [-3.877, 3.87, -6.181], [0.0, 1.935, -4.788], [-7.738, 5.804, -4.788], [-7.738, 9.673, -4.788], [0.0, 5.804, -4.788], [-3.869, 5.804, -4.788], [-5.804, 9.673, -3.42], [-1.935, 5.804, -3.42], [-5.804, 5.804, -3.42], [-9.673, 9.673, -3.42], [-1.935, 1.935, -3.42], [-9.673, 7.738, -2.052], [-5.804, 3.869, -2.052], [-5.804, 7.738, -2.052], [1.935, 3.869, -2.052], [-1.935, 3.869, -2.052], [-3.869, 7.738, -0.684], [0.0, 3.869, -0.684], [-3.869, 3.869, -0.684], [-7.738, 7.738, -0.684], [0.0, 0.0, -0.684], [-7.738, 5.804, 0.684], [0.0, 5.804, 0.684], [-3.869, 5.804, 0.684], [-7.738, 9.673, 0.684], [0.0, 1.935, 0.684], [-1.935, 5.804, 2.052], [-9.673, 9.673, 2.052], [-1.935, 1.935, 2.052], [-5.804, 5.804, 2.052], [-5.804, 9.673, 2.052], [-5.804, 3.869, 3.42], [1.935, 3.869, 3.42], [-1.935, 3.869, 3.42], [-5.804, 7.738, 3.42], [-9.673, 7.738, 3.42], [0.0, 3.869, 4.788], [-7.738, 7.738, 4.788], [0.0, 0.0, 4.788], [-3.869, 3.869, 4.788], [-3.869, 7.738, 4.788], [-0.022, 5.813, 6.131], [-7.727, 9.653, 6.203], [0.054, 1.928, 6.169], [-3.897, 5.81, 6.135], [-7.723, 5.81, 6.174], [-1.93, 1.938, 7.444], [-1.971, 5.865, 7.473], [-5.791, 5.783, 7.552], [-5.77, 9.691, 7.57], [-9.647, 9.608, 7.631], [1.998, 3.905, 8.781], [-2.06, 3.915, 8.77], [-5.62, 7.735, 8.895], [-1.919, 7.719, 8.956], [-9.633, 7.644, 9.098], [-0.057, 4.095, 9.878], [-7.538, 7.675, 10.157], [-3.847, 3.908, 10.304], [-3.792, 7.713, 10.406], [2.612, 4.275, 11.302], [-8.182, 9.592, 11.482], [0.436, 5.768, 11.506], [-10.101, 7.087, 11.54], [0.145, 2.636, 11.65], [-7.478, 5.886, 11.765], [-4.0, 5.701, 11.824], [-10.07, 9.222, 13.47], [-5.806, 5.746, 13.503], [-6.957, 8.385, 13.514], [0.296, 4.306, 13.541], [-3.877, 7.702, 13.537], [-4.715, 3.077, 13.535], [-1.653, 2.44, 13.566], [-7.995, 11.072, 13.607], [-8.863, 6.421, 13.62], [-2.801, 5.014, 13.719], [-0.0, 1.892, 15.786], [-8.508, 8.805, 15.811], [-5.419, 8.062, 15.834], [-2.338, 7.34, 15.85], [-3.119, 2.697, 15.847], [1.931, 3.827, 15.768], [-6.584, 10.76, 15.892], [-1.156, 4.627, 15.888], [-4.261, 5.388, 15.914], [-7.353, 6.134, 15.916], [-5.811, 5.767, 18.174], [-2.706, 5.0, 18.152], [-8.91, 6.522, 18.151], [-8.132, 11.179, 18.115], [0.396, 4.212, 18.117], [-3.875, 7.699, 18.175], [-0.77, 6.933, 18.16], [-6.976, 8.458, 18.157], [-10.062, 9.247, 18.115], [-1.54, 2.275, 18.122], [-2.302, 7.312, 20.443], [-3.077, 2.679, 20.415], [-5.44, 8.085, 20.449], [-8.526, 8.844, 20.421], [0.002, 1.892, 20.418], [-4.253, 5.387, 20.454], [-1.141, 4.605, 20.416], [-7.357, 6.139, 20.463], [-6.595, 10.786, 20.423], [1.938, 3.826, 20.414]]}}, {"contact_face": "(110)", "contact_strains_percent": [3.3, -2.6], "area_angstrom2": 89.8, "formula": "Al48Hf38Os34P54", "electron_barrier_eV": 0.67, "hole_barrier_eV": 1.59, "interface_energy_J_per_m2": 1.45, "rough_electron_barriers_at_the_semiconductors_upper_and_lower_faces_from_the_field_in_its_middle_eV": [0.87, 0.47], "depth_of_the_deepest_atom_whose_bonding_differs_from_the_bulks_angstrom": 4.2, "k_mesh": [6, 2, 1], "largest_force_eV_per_angstrom": 0.09, "relaxation_settled": true, "thickest_mixed_layer_angstrom": 0.5, "contact_atoms": 72, "contact_atoms_over_3.6_angstrom_from_the_semiconductors": 48, "structure_from_the_learned_potential": {"lattice_angstrom": [[3.869, 3.869, 0.0], [-11.608, 11.608, 0.0], [2.907, -3.124, 37.301]], "species": ["Hf", "Hf", "Hf", "Hf", "Hf", "Hf", "Os", "Os", "Os", "Os", "Os", "Os", "Hf", "Os", "Os", "Os", "Os", "Os", "Os", "Hf", "Hf", "Hf", "Hf", "Hf", "P", "P", "P", "P", "P", "Hf", "Hf", "P", "Al", "Al", "Al", "Al", "Al", "Al", "P", "P", "P", "P", "P", "P", "Al", "Al", "Al", "Al", "Al", "Al", "P", "P", "P", "P", "P", "P", "Al", "Al", "Al", "Al", "Al", "Al", "P", "P", "P", "P", "P", "P", "Al", "Al", "Al", "Al", "Al", "Al", "P", "P", "P", "P", "P", "P", "Al", "Al", "Al", "Al", "Al", "Al", "P", "P", "P", "P", "P", "P", "Al", "Al", "Al", "Al", "Al", "Al", "P", "P", "P", "P", "P", "P", "Al", "Al", "Al", "Al", "Al", "Al", "P", "P", "P", "P", "P", "P", "Al", "Al", "Al", "Al", "Al", "Al", "P", "P", "P", "P", "P", "P", "Hf", "Hf", "Os", "Os", "Hf", "Hf", "Hf", "Hf", "Os", "Os", "Os", "Os", "Os", "Os", "Os", "Os", "Hf", "Hf", "Hf", "Hf", "Hf", "Hf", "Hf", "Os", "Hf", "Os", "Hf", "Os", "Hf", "Os", "Hf", "Os", "Hf", "Os", "Hf", "Os", "Hf", "Os", "Hf", "Os", "Hf", "Os", "Hf", "Os", "Hf", "Os"], "cartesian_positions_angstrom": [[-1.295, 8.658, -14.673], [1.287, 3.403, -14.586], [-7.084, 14.357, -14.568], [-1.95, 4.154, -14.621], [-4.521, 9.267, -14.684], [-7.744, 9.873, -14.6], [-0.031, 6.068, -14.6], [-3.235, 6.71, -14.636], [-0.63, 1.491, -14.563], [-9.031, 12.428, -14.53], [-5.808, 11.814, -14.59], [-6.456, 7.326, -14.649], [1.586, 5.729, -12.477], [-3.567, 4.491, -12.415], [2.92, 3.097, -12.379], [-2.982, 8.964, -12.52], [-9.333, 10.124, -12.254], [-6.191, 9.55, -12.446], [-0.364, 3.797, -12.283], [-7.412, 12.098, -12.182], [-4.885, 7.072, -12.288], [-1.683, 6.528, -12.226], [-4.216, 11.476, -12.221], [-10.591, 12.662, -12.13], [-7.579, 9.878, -10.595], [-3.681, 9.682, -10.381], [-3.776, 5.802, -10.281], [-8.397, 13.484, -10.252], [-0.237, 5.366, -10.323], [-2.532, 3.556, -10.065], [1.883, 4.008, -10.067], [-0.328, 2.249, -10.26], [-5.994, 13.464, -9.519], [-5.76, 5.9, -8.923], [-5.692, 9.669, -9.102], [-1.918, 6.09, -8.851], [-10.16, 13.263, -8.541], [-1.055, 1.984, -7.98], [-5.782, 11.66, -7.79], [-5.802, 7.82, -7.58], [-1.934, 7.895, -7.449], [-1.998, 4.07, -7.442], [-9.624, 11.239, -7.628], [1.943, 3.753, -7.397], [-3.911, 11.636, -6.241], [-7.667, 11.576, -6.264], [-3.908, 3.883, -6.075], [-3.929, 7.76, -6.138], [0.124, -0.054, -6.165], [0.007, 3.884, -6.098], [-7.738, 9.673, -4.788], [-7.738, 13.542, -4.788], [-3.869, 5.804, -4.788], [-3.869, 9.673, -4.788], [0.0, 1.935, -4.788], [0.0, 5.804, -4.788], [-1.935, 9.673, -3.42], [-5.804, 9.673, -3.42], [1.935, 5.804, -3.42], [-1.935, 5.804, -3.42], [-5.804, 13.542, -3.42], [-9.673, 13.542, -3.42], [-5.804, 7.738, -2.052], [-5.804, 11.608, -2.052], [-1.935, 3.869, -2.052], [-1.935, 7.738, -2.052], [-9.673, 11.608, -2.052], [1.935, 3.869, -2.052], [-3.869, 3.869, -0.684], [-3.869, 7.738, -0.684], [0.0, 0.0, -0.684], [0.0, 3.869, -0.684], [-7.738, 7.738, -0.684], [-7.738, 11.608, -0.684], [-3.869, 5.804, 0.684], [-3.869, 9.673, 0.684], [0.0, 1.935, 0.684], [0.0, 5.804, 0.684], [-7.738, 9.673, 0.684], [-7.738, 13.542, 0.684], [1.935, 5.804, 2.052], [-1.935, 5.804, 2.052], [-5.804, 13.542, 2.052], [1.935, 1.935, 2.052], [-5.804, 5.804, 2.052], [-5.804, 9.673, 2.052], [-1.935, 3.869, 3.42], [-1.935, 7.738, 3.42], [-9.673, 11.608, 3.42], [1.935, 3.869, 3.42], [-5.804, 7.738, 3.42], [-5.804, 11.608, 3.42], [0.0, 0.0, 4.788], [0.0, 3.869, 4.788], [-7.738, 7.738, 4.788], [-7.738, 11.608, 4.788], [-3.869, 3.869, 4.788], [-3.869, 7.738, 4.788], [0.028, 1.923, 6.151], [0.001, 5.803, 6.144], [-7.74, 9.673, 6.181], [-7.703, 13.544, 6.172], [-3.897, 5.815, 6.151], [-3.907, 9.671, 6.172], [-1.947, 5.832, 7.488], [1.949, 5.774, 7.489], [-1.968, 9.678, 7.516], [-9.641, 13.536, 7.518], [-5.828, 9.644, 7.573], [-9.652, 9.699, 7.574], [-1.932, 3.869, 8.774], [-1.937, 7.764, 8.886], [1.94, 3.842, 8.888], [-5.806, 11.606, 8.942], [-5.843, 7.69, 8.969], [-9.636, 11.653, 8.97], [-3.809, 3.839, 10.184], [-0.054, 3.896, 10.187], [-3.85, 7.59, 10.273], [-0.018, 0.144, 10.278], [-3.918, 11.519, 10.352], [-7.692, 11.692, 10.356], [-0.001, 5.802, 11.517], [-0.289, 2.059, 11.606], [-3.582, 5.674, 11.604], [-7.74, 9.67, 11.741], [-7.387, 13.787, 11.78], [-4.22, 9.425, 11.776], [-1.679, 6.467, 13.37], [1.682, 5.15, 13.378], [-6.098, 9.368, 13.48], [-9.378, 9.984, 13.483], [-4.183, 11.369, 13.489], [-7.425, 11.848, 13.493], [-4.894, 6.737, 13.48], [1.025, 1.011, 13.491], [-8.569, 14.448, 13.711], [-3.036, 8.773, 13.708], [0.005, 5.808, 15.664], [-5.804, 11.608, 15.788], [-0.653, 1.259, 15.748], [-3.207, 6.486, 15.742], [-9.024, 12.196, 15.821], [-6.451, 7.152, 15.815], [-1.932, 3.876, 15.673], [-1.249, 8.423, 15.787], [1.254, 3.192, 15.798], [-4.5, 9.061, 15.87], [-7.109, 14.158, 15.877], [-7.74, 9.673, 15.884], [1.601, 5.489, 18.039], [-0.345, 3.553, 18.03], [-10.653, 12.565, 18.11], [-8.729, 14.502, 18.099], [-1.594, 6.135, 18.032], [-3.515, 4.198, 18.024], [-4.187, 11.289, 18.142], [-6.128, 9.362, 18.147], [-4.82, 6.787, 18.098], [-2.875, 8.719, 18.09], [-7.423, 11.918, 18.148], [-9.351, 9.977, 18.151], [1.282, 3.24, 20.372], [-0.649, 1.297, 20.36], [-7.096, 14.185, 20.416], [-9.033, 12.252, 20.413], [-1.931, 3.887, 20.331], [0.004, 5.819, 20.321], [-4.51, 9.019, 20.423], [-6.448, 7.089, 20.4], [-1.282, 8.395, 20.367], [-3.219, 6.46, 20.343], [-7.738, 9.655, 20.448], [-5.804, 11.594, 20.438]]}, "structure_relaxed_in_r2scan": {"lattice_angstrom": [[3.869, 3.869, 0.0], [-11.608, 11.608, 0.0], [2.962, -3.133, 37.369]], "species": ["Hf", "Hf", "Hf", "Hf", "Hf", "Hf", "Os", "Os", "Os", "Os", "Os", "Os", "Hf", "Os", "Os", "Os", "Os", "Os", "Os", "Hf", "Hf", "Hf", "Hf", "Hf", "P", "P", "P", "P", "P", "Hf", "Hf", "P", "Al", "Al", "Al", "Al", "Al", "Al", "P", "P", "P", "P", "P", "P", "Al", "Al", "Al", "Al", "Al", "Al", "P", "P", "P", "P", "P", "P", "Al", "Al", "Al", "Al", "Al", "Al", "P", "P", "P", "P", "P", "P", "Al", "Al", "Al", "Al", "Al", "Al", "P", "P", "P", "P", "P", "P", "Al", "Al", "Al", "Al", "Al", "Al", "P", "P", "P", "P", "P", "P", "Al", "Al", "Al", "Al", "Al", "Al", "P", "P", "P", "P", "P", "P", "Al", "Al", "Al", "Al", "Al", "Al", "P", "P", "P", "P", "P", "P", "Al", "Al", "Al", "Al", "Al", "Al", "P", "P", "P", "P", "P", "P", "Hf", "Hf", "Os", "Os", "Hf", "Hf", "Hf", "Hf", "Os", "Os", "Os", "Os", "Os", "Os", "Os", "Os", "Hf", "Hf", "Hf", "Hf", "Hf", "Hf", "Hf", "Os", "Hf", "Os", "Hf", "Os", "Hf", "Os", "Hf", "Os", "Hf", "Os", "Hf", "Os", "Hf", "Os", "Hf", "Os", "Hf", "Os", "Hf", "Os", "Hf", "Os"], "cartesian_positions_angstrom": [[-1.343, 8.66, -14.696], [1.236, 3.426, -14.624], [-7.129, 14.368, -14.639], [-1.99, 4.164, -14.653], [-4.585, 9.264, -14.736], [-7.8, 9.871, -14.663], [-0.071, 6.079, -14.644], [-3.289, 6.727, -14.675], [-0.675, 1.5, -14.617], [-9.068, 12.443, -14.606], [-5.867, 11.813, -14.663], [-6.515, 7.323, -14.71], [1.563, 5.737, -12.463], [-3.62, 4.452, -12.436], [2.937, 3.112, -12.4], [-3.083, 8.974, -12.525], [-9.372, 10.122, -12.329], [-6.258, 9.541, -12.464], [-0.392, 3.814, -12.332], [-7.464, 12.085, -12.248], [-4.949, 7.066, -12.339], [-1.72, 6.515, -12.273], [-4.292, 11.434, -12.284], [-10.62, 12.711, -12.246], [-7.707, 9.742, -10.603], [-3.679, 9.676, -10.345], [-3.8, 5.794, -10.326], [-8.274, 13.523, -10.252], [-0.258, 5.421, -10.295], [-2.466, 3.599, -10.097], [1.793, 3.959, -10.096], [-0.362, 2.187, -10.31], [-5.951, 13.524, -9.371], [-5.748, 5.897, -8.911], [-5.73, 9.68, -9.174], [-1.977, 6.066, -8.839], [-10.073, 13.262, -8.557], [-0.965, 1.963, -7.991], [-5.798, 11.633, -7.782], [-5.8, 7.84, -7.6], [-1.943, 7.882, -7.453], [-2.016, 4.012, -7.454], [-9.608, 11.273, -7.548], [1.918, 3.778, -7.43], [-3.909, 11.63, -6.258], [-7.648, 11.582, -6.237], [-3.919, 3.87, -6.085], [-3.937, 7.764, -6.152], [0.088, -0.034, -6.173], [-0.015, 3.88, -6.114], [-7.738, 9.673, -4.788], [-7.738, 13.542, -4.788], [-3.869, 5.804, -4.788], [-3.869, 9.673, -4.788], [0.0, 1.935, -4.788], [0.0, 5.804, -4.788], [-1.935, 9.673, -3.42], [-5.804, 9.673, -3.42], [1.935, 5.804, -3.42], [-1.935, 5.804, -3.42], [-5.804, 13.542, -3.42], [-9.673, 13.542, -3.42], [-5.804, 7.738, -2.052], [-5.804, 11.608, -2.052], [-1.935, 3.869, -2.052], [-1.935, 7.738, -2.052], [-9.673, 11.608, -2.052], [1.935, 3.869, -2.052], [-3.869, 3.869, -0.684], [-3.869, 7.738, -0.684], [0.0, 0.0, -0.684], [0.0, 3.869, -0.684], [-7.738, 7.738, -0.684], [-7.738, 11.608, -0.684], [-3.869, 5.804, 0.684], [-3.869, 9.673, 0.684], [0.0, 1.935, 0.684], [0.0, 5.804, 0.684], [-7.738, 9.673, 0.684], [-7.738, 13.542, 0.684], [1.935, 5.804, 2.052], [-1.935, 5.804, 2.052], [-5.804, 13.542, 2.052], [1.935, 1.935, 2.052], [-5.804, 5.804, 2.052], [-5.804, 9.673, 2.052], [-1.935, 3.869, 3.42], [-1.935, 7.738, 3.42], [-9.673, 11.608, 3.42], [1.935, 3.869, 3.42], [-5.804, 7.738, 3.42], [-5.804, 11.608, 3.42], [0.0, 0.0, 4.788], [0.0, 3.869, 4.788], [-7.738, 7.738, 4.788], [-7.738, 11.608, 4.788], [-3.869, 3.869, 4.788], [-3.869, 7.738, 4.788], [0.019, 1.922, 6.145], [0.0, 5.804, 6.141], [-7.739, 9.673, 6.175], [-7.701, 13.544, 6.166], [-3.888, 5.817, 6.145], [-3.908, 9.671, 6.166], [-1.945, 5.835, 7.501], [1.945, 5.772, 7.501], [-1.962, 9.676, 7.507], [-9.646, 13.54, 7.508], [-5.83, 9.644, 7.575], [-9.649, 9.704, 7.575], [-1.934, 3.869, 8.775], [-1.93, 7.776, 8.881], [1.93, 3.832, 8.882], [-5.806, 11.609, 8.934], [-5.841, 7.685, 8.956], [-9.638, 11.662, 8.958], [-3.81, 3.84, 10.199], [-0.059, 3.896, 10.201], [-3.841, 7.591, 10.257], [-0.029, 0.149, 10.26], [-3.913, 11.508, 10.34], [-7.698, 11.708, 10.343], [0.004, 5.803, 11.518], [-0.305, 2.04, 11.583], [-3.561, 5.698, 11.576], [-7.741, 9.674, 11.723], [-7.367, 13.806, 11.783], [-4.246, 9.411, 11.777], [-1.677, 6.461, 13.373], [1.675, 5.146, 13.383], [-6.142, 9.405, 13.462], [-9.338, 9.947, 13.465], [-4.185, 11.359, 13.487], [-7.426, 11.861, 13.493], [-4.89, 6.718, 13.464], [1.021, 1.027, 13.475], [-8.575, 14.453, 13.693], [-3.029, 8.767, 13.681], [0.006, 5.805, 15.681], [-5.804, 11.61, 15.813], [-0.652, 1.265, 15.765], [-3.21, 6.475, 15.75], [-9.018, 12.217, 15.839], [-6.458, 7.132, 15.825], [-1.929, 3.87, 15.656], [-1.229, 8.403, 15.764], [1.237, 3.207, 15.778], [-4.508, 9.044, 15.852], [-7.098, 14.174, 15.865], [-7.739, 9.674, 15.877], [1.601, 5.487, 18.035], [-0.339, 3.543, 18.054], [-10.659, 12.572, 18.111], [-8.719, 14.497, 18.13], [-1.59, 6.13, 18.027], [-3.517, 4.202, 18.042], [-4.182, 11.281, 18.136], [-6.128, 9.362, 18.146], [-4.811, 6.776, 18.088], [-2.882, 8.72, 18.106], [-7.422, 11.931, 18.148], [-9.35, 9.986, 18.158], [1.282, 3.246, 20.391], [-0.644, 1.301, 20.389], [-7.096, 14.193, 20.448], [-9.027, 12.251, 20.445], [-1.93, 3.88, 20.352], [0.008, 5.811, 20.341], [-4.506, 9.01, 20.425], [-6.448, 7.09, 20.412], [-1.278, 8.385, 20.373], [-3.218, 6.452, 20.361], [-7.73, 9.659, 20.45], [-5.8, 11.6, 20.448]]}}, {"contact_face": "(110)", "contact_strains_percent": [3.3, -2.6], "area_angstrom2": 89.8, "formula": "Al49Hf37Os33P53", "electron_barrier_eV": 0.64, "hole_barrier_eV": 1.62, "interface_energy_J_per_m2": 1.53, "rough_electron_barriers_at_the_semiconductors_upper_and_lower_faces_from_the_field_in_its_middle_eV": [1.0, 0.28], "depth_of_the_deepest_atom_whose_bonding_differs_from_the_bulks_angstrom": 4.0, "k_mesh": [4, 2, 1], "largest_force_eV_per_angstrom": 0.069, "relaxation_settled": true, "thickest_mixed_layer_angstrom": 2.0, "contact_atoms": 70, "contact_atoms_over_3.6_angstrom_from_the_semiconductors": 43, "structure_from_the_learned_potential": {"lattice_angstrom": [[7.738, 0.0, 0.0], [0.0, 11.608, 0.0], [-0.092, 5.529, 36.869]], "species": ["Hf", "Hf", "Hf", "Hf", "Hf", "Os", "Os", "Os", "Hf", "Os", "Os", "Os", "Hf", "Os", "Os", "Os", "Os", "Al", "Os", "Hf", "Hf", "Hf", "Hf", "Hf", "P", "P", "P", "P", "P", "P", "Hf", "Al", "Al", "Al", "Al", "Al", "Al", "P", "P", "P", "P", "P", "P", "Al", "Al", "Al", "Al", "Al", "Al", "P", "P", "P", "P", "P", "P", "Al", "Al", "Al", "Al", "Al", "Al", "P", "P", "P", "P", "P", "P", "Al", "Al", "Al", "Al", "Al", "Al", "P", "P", "P", "P", "P", "P", "Al", "Al", "Al", "Al", "Al", "Al", "P", "P", "P", "P", "P", "P", "Al", "Al", "Al", "Al", "Al", "Al", "P", "P", "P", "P", "P", "P", "Al", "Al", "Al", "Al", "Al", "Al", "P", "P", "P", "P", "P", "P", "Al", "Al", "Al", "Al", "Al", "Al", "P", "P", "P", "P", "P", "Hf", "Hf", "Hf", "Hf", "Hf", "Hf", "Os", "Os", "Os", "Os", "Os", "Os", "Hf", "Os", "Os", "Os", "Os", "Hf", "Hf", "Hf", "Hf", "Hf", "Os", "Os", "Os", "Os", "Os", "Os", "Hf", "Hf", "Hf", "Hf", "Hf", "Hf", "Os", "Os", "Os", "Os", "Os", "Os", "Hf", "Hf", "Hf", "Hf", "Hf", "Hf"], "cartesian_positions_angstrom": [[2.607, 4.101, -14.643], [5.181, 8.076, -14.678], [7.748, 6.086, -14.63], [2.577, 9.974, -14.583], [7.732, 0.291, -14.557], [2.565, 7.078, -14.645], [5.184, 5.112, -14.604], [5.16, 10.918, -14.559], [5.169, 2.221, -14.476], [2.598, 1.268, -14.518], [7.75, 8.979, -14.549], [0.025, 3.23, -14.448], [3.872, 6.143, -12.531], [1.286, 10.93, -12.414], [6.462, 1.173, -12.363], [6.456, 7.051, -12.438], [3.862, 8.877, -12.385], [1.338, 5.009, -12.288], [3.841, 3.369, -12.218], [3.894, 0.2, -12.132], [6.431, 9.962, -12.22], [1.25, 8.062, -12.16], [1.34, 2.05, -12.148], [6.422, 4.147, -12.07], [7.633, 6.019, -10.481], [0.55, 9.918, -10.36], [7.249, 2.243, -10.324], [3.489, 1.959, -10.297], [4.222, 9.97, -10.255], [4.038, 5.129, -10.172], [5.099, 7.521, -10.267], [1.962, 5.79, -9.082], [6.283, 9.885, -8.982], [1.57, 1.986, -8.945], [6.039, 5.413, -8.756], [2.269, 9.774, -8.84], [5.458, 1.904, -8.901], [2.083, 7.724, -7.629], [5.932, 7.717, -7.65], [1.751, 3.928, -7.582], [5.799, 11.622, -7.506], [1.927, 0.086, -7.517], [5.706, 3.679, -7.33], [3.849, 0.011, -6.135], [3.697, 3.876, -6.139], [3.972, 7.737, -6.178], [0.004, 0.013, -6.136], [-0.052, 3.854, -6.091], [0.116, 7.73, -6.2], [3.869, 1.935, -4.788], [3.869, 5.804, -4.788], [3.869, 9.673, -4.788], [0.0, 1.935, -4.788], [0.0, 5.804, -4.788], [0.0, 9.673, -4.788], [5.804, 9.673, -3.42], [5.804, 1.935, -3.42], [5.804, 5.804, -3.42], [1.935, 9.673, -3.42], [1.935, 1.935, -3.42], [1.935, 5.804, -3.42], [5.804, 11.608, -2.052], [5.804, 3.869, -2.052], [5.804, 7.738, -2.052], [1.935, 11.608, -2.052], [1.935, 3.869, -2.052], [1.935, 7.738, -2.052], [0.0, 7.738, -0.684], [0.0, 0.0, -0.684], [0.0, 3.869, -0.684], [3.869, 7.738, -0.684], [3.869, 0.0, -0.684], [3.869, 3.869, -0.684], [0.0, 9.673, 0.684], [0.0, 1.935, 0.684], [0.0, 5.804, 0.684], [3.869, 9.673, 0.684], [3.869, 1.935, 0.684], [3.869, 5.804, 0.684], [1.935, 5.804, 2.052], [1.935, 9.673, 2.052], [1.935, 1.935, 2.052], [5.804, 5.804, 2.052], [5.804, 9.673, 2.052], [5.804, 1.935, 2.052], [1.935, 7.738, 3.42], [1.935, 11.608, 3.42], [1.935, 3.869, 3.42], [5.804, 7.738, 3.42], [5.804, 11.608, 3.42], [5.804, 3.869, 3.42], [3.869, 3.869, 4.788], [3.869, 7.738, 4.788], [3.869, 0.0, 4.788], [7.738, 3.869, 4.788], [7.738, 7.738, 4.788], [7.738, 0.0, 4.788], [3.867, 5.804, 6.173], [3.841, 9.643, 6.165], [3.883, 1.964, 6.164], [7.745, 5.804, 6.138], [7.727, 9.654, 6.163], [7.76, 1.952, 6.157], [5.83, 2.003, 7.524], [5.784, 9.607, 7.522], [5.828, 5.8, 7.521], [1.95, 2.003, 7.538], [1.915, 5.82, 7.539], [1.909, 9.587, 7.556], [5.757, 0.004, 8.766], [1.954, 11.602, 8.776], [5.887, 7.68, 8.937], [1.867, 3.945, 8.964], [5.897, 3.922, 8.966], [1.866, 7.669, 9.023], [7.72, 0.016, 10.027], [3.861, 0.02, 10.169], [3.895, 3.984, 10.183], [3.904, 7.555, 10.206], [0.025, 4.078, 10.594], [7.684, 7.528, 10.596], [7.062, 1.846, 11.318], [0.562, 9.776, 11.33], [3.291, 1.988, 11.353], [4.292, 9.629, 11.356], [4.121, 5.733, 11.86], [7.667, 0.019, 13.062], [5.173, 1.834, 13.098], [2.432, 9.846, 13.113], [2.563, 3.872, 13.127], [4.996, 7.835, 13.146], [7.498, 5.791, 13.136], [7.517, 8.578, 13.189], [0.061, 3.033, 13.201], [5.11, 10.703, 13.326], [2.489, 0.972, 13.334], [1.22, 4.874, 15.378], [3.791, 2.951, 15.398], [1.232, 7.72, 15.319], [3.789, 8.711, 15.414], [6.352, 6.782, 15.417], [6.388, 1.008, 15.437], [1.201, 10.64, 15.433], [6.353, 3.888, 15.382], [6.38, 9.687, 15.444], [1.213, 1.968, 15.445], [3.798, 0.025, 15.466], [3.799, 5.821, 15.394], [2.498, 0.99, 17.73], [2.514, 6.776, 17.684], [7.65, 2.946, 17.708], [5.086, 10.64, 17.737], [7.674, 8.696, 17.708], [5.073, 4.874, 17.693], [7.662, 0.009, 17.71], [7.667, 5.831, 17.691], [5.084, 1.969, 17.711], [2.494, 9.662, 17.699], [5.088, 7.745, 17.718], [2.501, 3.909, 17.714], [1.208, 10.645, 19.991], [1.216, 4.868, 19.996], [6.38, 0.972, 19.98], [3.787, 8.703, 20.004], [6.369, 6.8, 20.017], [3.788, 2.932, 19.969], [6.368, 9.665, 20.018], [6.375, 3.915, 19.99], [3.791, 0.004, 19.968], [1.204, 7.743, 19.998], [3.795, 5.836, 20.023], [1.207, 1.963, 19.988]]}, "structure_relaxed_in_r2scan": {"lattice_angstrom": [[7.738, 0.0, 0.0], [0.0, 11.608, 0.0], [-0.1, 5.548, 36.886]], "species": ["Hf", "Hf", "Hf", "Hf", "Hf", "Os", "Os", "Os", "Hf", "Os", "Os", "Os", "Hf", "Os", "Os", "Os", "Os", "Al", "Os", "Hf", "Hf", "Hf", "Hf", "Hf", "P", "P", "P", "P", "P", "P", "Hf", "Al", "Al", "Al", "Al", "Al", "Al", "P", "P", "P", "P", "P", "P", "Al", "Al", "Al", "Al", "Al", "Al", "P", "P", "P", "P", "P", "P", "Al", "Al", "Al", "Al", "Al", "Al", "P", "P", "P", "P", "P", "P", "Al", "Al", "Al", "Al", "Al", "Al", "P", "P", "P", "P", "P", "P", "Al", "Al", "Al", "Al", "Al", "Al", "P", "P", "P", "P", "P", "P", "Al", "Al", "Al", "Al", "Al", "Al", "P", "P", "P", "P", "P", "P", "Al", "Al", "Al", "Al", "Al", "Al", "P", "P", "P", "P", "P", "P", "Al", "Al", "Al", "Al", "Al", "Al", "P", "P", "P", "P", "P", "Hf", "Hf", "Hf", "Hf", "Hf", "Hf", "Os", "Os", "Os", "Os", "Os", "Os", "Hf", "Os", "Os", "Os", "Os", "Hf", "Hf", "Hf", "Hf", "Hf", "Os", "Os", "Os", "Os", "Os", "Os", "Hf", "Hf", "Hf", "Hf", "Hf", "Hf", "Os", "Os", "Os", "Os", "Os", "Os", "Hf", "Hf", "Hf", "Hf", "Hf", "Hf"], "cartesian_positions_angstrom": [[2.624, 4.102, -14.644], [5.174, 8.048, -14.686], [7.76, 6.077, -14.638], [2.59, 9.95, -14.592], [7.749, 0.267, -14.589], [2.575, 7.044, -14.656], [5.197, 5.094, -14.61], [5.169, 10.913, -14.596], [5.185, 2.206, -14.48], [2.61, 1.245, -14.544], [7.75, 8.955, -14.588], [0.045, 3.227, -14.437], [3.852, 6.143, -12.502], [1.31, 10.928, -12.428], [6.463, 1.087, -12.388], [6.475, 7.013, -12.46], [3.875, 8.871, -12.395], [1.356, 4.992, -12.283], [3.825, 3.372, -12.228], [3.908, 0.181, -12.139], [6.446, 9.94, -12.289], [1.258, 8.013, -12.169], [1.331, 2.016, -12.192], [6.415, 4.141, -12.1], [7.574, 5.999, -10.486], [0.548, 9.863, -10.357], [7.268, 2.236, -10.368], [3.485, 1.934, -10.307], [4.214, 9.958, -10.253], [4.023, 5.15, -10.139], [5.144, 7.545, -10.276], [1.929, 5.796, -9.102], [6.274, 9.94, -8.996], [1.568, 1.966, -8.958], [5.995, 5.474, -8.703], [2.268, 9.751, -8.836], [5.462, 1.92, -8.937], [2.068, 7.711, -7.624], [5.913, 7.752, -7.646], [1.757, 3.915, -7.597], [5.818, 11.658, -7.504], [1.932, 0.072, -7.518], [5.717, 3.683, -7.346], [3.857, 0.011, -6.146], [3.703, 3.876, -6.155], [3.952, 7.741, -6.188], [0.02, 0.013, -6.137], [-0.041, 3.853, -6.101], [0.107, 7.732, -6.21], [3.869, 1.935, -4.788], [3.869, 5.804, -4.788], [3.869, 9.673, -4.788], [0.0, 1.935, -4.788], [0.0, 5.804, -4.788], [0.0, 9.673, -4.788], [5.804, 9.673, -3.42], [5.804, 1.935, -3.42], [5.804, 5.804, -3.42], [1.935, 9.673, -3.42], [1.935, 1.935, -3.42], [1.935, 5.804, -3.42], [5.804, 11.608, -2.052], [5.804, 3.869, -2.052], [5.804, 7.738, -2.052], [1.935, 11.608, -2.052], [1.935, 3.869, -2.052], [1.935, 7.738, -2.052], [0.0, 7.738, -0.684], [0.0, 0.0, -0.684], [0.0, 3.869, -0.684], [3.869, 7.738, -0.684], [3.869, 0.0, -0.684], [3.869, 3.869, -0.684], [0.0, 9.673, 0.684], [0.0, 1.935, 0.684], [0.0, 5.804, 0.684], [3.869, 9.673, 0.684], [3.869, 1.935, 0.684], [3.869, 5.804, 0.684], [1.935, 5.804, 2.052], [1.935, 9.673, 2.052], [1.935, 1.935, 2.052], [5.804, 5.804, 2.052], [5.804, 9.673, 2.052], [5.804, 1.935, 2.052], [1.935, 7.738, 3.42], [1.935, 11.608, 3.42], [1.935, 3.869, 3.42], [5.804, 7.738, 3.42], [5.804, 11.608, 3.42], [5.804, 3.869, 3.42], [3.869, 3.869, 4.788], [3.869, 7.738, 4.788], [3.869, 0.0, 4.788], [7.738, 3.869, 4.788], [7.738, 7.738, 4.788], [7.738, 0.0, 4.788], [3.867, 5.804, 6.172], [3.838, 9.645, 6.16], [3.893, 1.962, 6.156], [7.739, 5.804, 6.133], [7.723, 9.655, 6.161], [7.755, 1.951, 6.155], [5.829, 2.006, 7.54], [5.775, 9.608, 7.524], [5.827, 5.798, 7.529], [1.957, 2.0, 7.524], [1.907, 5.815, 7.535], [1.906, 9.592, 7.558], [5.744, 0.001, 8.775], [1.961, 11.61, 8.775], [5.848, 7.678, 8.936], [1.898, 3.932, 8.939], [5.91, 3.93, 8.983], [1.842, 7.665, 9.013], [7.721, 0.013, 10.017], [3.849, 0.021, 10.202], [3.905, 4.002, 10.208], [3.863, 7.566, 10.223], [0.081, 3.948, 10.572], [7.648, 7.638, 10.577], [7.012, 1.827, 11.315], [0.617, 9.791, 11.321], [3.287, 2.008, 11.357], [4.313, 9.622, 11.36], [4.038, 5.757, 11.873], [7.679, 0.013, 13.098], [5.143, 1.85, 13.13], [2.471, 9.815, 13.134], [2.553, 3.857, 13.121], [5.037, 7.823, 13.136], [7.562, 5.804, 13.14], [7.539, 8.574, 13.173], [0.053, 3.051, 13.185], [5.147, 10.748, 13.33], [2.464, 0.909, 13.336], [1.229, 4.888, 15.368], [3.808, 2.959, 15.387], [1.24, 7.723, 15.319], [3.788, 8.706, 15.4], [6.36, 6.77, 15.396], [6.39, 1.006, 15.461], [1.21, 10.642, 15.46], [6.352, 3.908, 15.352], [6.394, 9.689, 15.444], [1.211, 1.958, 15.441], [3.802, 0.02, 15.472], [3.801, 5.826, 15.357], [2.503, 0.998, 17.742], [2.516, 6.782, 17.691], [7.654, 2.947, 17.712], [5.093, 10.641, 17.755], [7.679, 8.702, 17.723], [5.076, 4.878, 17.689], [7.667, 0.012, 17.715], [7.668, 5.833, 17.678], [5.086, 1.974, 17.705], [2.504, 9.666, 17.711], [5.094, 7.749, 17.702], [2.5, 3.912, 17.688], [1.221, 10.646, 19.991], [1.217, 4.87, 19.988], [6.378, 0.982, 19.981], [3.796, 8.705, 20.016], [6.373, 6.802, 20.014], [3.788, 2.948, 19.967], [6.378, 9.665, 20.026], [6.379, 3.914, 19.987], [3.797, 0.008, 19.988], [1.209, 7.744, 20.01], [3.799, 5.836, 20.02], [1.212, 1.971, 19.986]]}}], "notes_on_the_results": {"notes": ["in cells 1, 2, 3 and 4 the two interfaces together are rich in the semiconductor's anions, as the search could choose among a face's endings and add atoms; a real contact with fewer to draw on could have another barrier", "the chemical potentials given are in the middle of the range that the two crystals allow; the search could add or remove atoms at those, as if from a reservoir, and the interface energy includes what that gained; had the two crystals been their only source, with pure elements left over, the same cells would give about 2.1 J/m², or less if those elements reacted in turn", "in 1 of its 4 cells the two crystals have mixed, so the interface isn't abrupt: the barrier there is that of the mixed layer found, and not of the contact's own crystal and face, and the interface energy includes the heat of that reaction, as far as this thin cell and short search let it go"]}, "run_times": ["structure search with the learned potential PET-MAD, 7 runs (116 to 174 atoms): 553 to 1,197 s each on 16 vCPUs (AMD EPYC).", "r²SCAN relaxation in our DFT code, 4 runs (154 to 174 atoms): 230 to 798 s each on 16 vCPUs (AMD EPYC, Intel Xeon).", "r²SCAN single point in our DFT code (168 atoms): 527 s on 16 vCPUs (AMD EPYC).", "r²SCAN single point in our DFT code, 3 runs (154 to 174 atoms): 178 to 265 s each on 16 vCPUs (AMD EPYC)."]}